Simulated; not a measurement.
{"material": "amorphous Si₅₂B₂₈Ge₁₂Sr₈ oxide", "nominal_atomic_percent": {"B": 10.07, "Ge": 4.32, "O": 64.03, "Si": 18.71, "Sr": 2.88}, "how_its_cells_were_made": "The learned potential PET-MAD-S 1.6 cooled 6 melts of about 100 atoms (starting temperature 4000 to 4500 K) at 110 to 120 K/ps, with its pressure corrected to DFT's, to 45% of their starting temperature, and then to 300 K in a few ps. VASP, in r²SCAN+rVV10 without spin, then relaxed each glass's atoms and volume at 0 K. Springs kept the hot anions from pairing. So fast a quench leaves more disorder than a real glass has, and the composition may really crystallise or unmix.", "cell": "Number 1 of 6. One cell's values scatter about the glass's.", "atoms_in_the_cell": {"B": 10, "Ge": 4, "O": 64, "Si": 19, "Sr": 3}, "structure": {"method": "A learned potential's quench, last relaxed in r²SCAN+rVV10 by our DFT code.", "cubic_cell_side_angstrom": 11.117, "positions_angstrom": {"B": [[9.72, 5.74, 6.12], [3.23, 5.86, 4.79], [3.48, 0.86, 10.3], [0.9, 7.7, 1.79], [2.09, 2.54, 9.37], [8.33, 1.19, 8.58], [0.82, 6.19, 4.99], [4.07, 0.91, 1.63], [9.67, 3.25, 6.35], [10.75, 5.4, 2.08]], "Ge": [[3.15, 4.62, 10.93], [5.54, 4.77, 8.8], [1.15, 2.52, 5.97], [5.1, 1.48, 4.2]], "O": [[4.74, 3.09, 4.94], [2.58, 3.27, 6.64], [7.26, 4.87, 8.97], [0.87, 2.73, 4.27], [1.36, 0.83, 6.15], [9.18, 0.12, 1.26], [8.08, 4.02, 0.23], [8.64, 8.89, 0.18], [3.59, 10.66, 9.99], [2.11, 9.91, 4.8], [5.27, 8.53, 2.94], [3.29, 4.63, 1.48], [0.14, 1.48, 2.12], [0.23, 0.14, 10.76], [3.79, 6.79, 3.94], [2.01, 3.79, 9.9], [8.99, 4.41, 6.23], [9.05, 2.08, 5.95], [0.51, 6.44, 2.14], [6.8, 10.15, 1.54], [9.79, 4.56, 9.37], [2.98, 6.37, 10.51], [1.24, 8.02, 0.51], [9.43, 5.66, 1.89], [4.27, 10.67, 1.78], [7.43, 6.55, 0.54], [7.39, 0.44, 8.06], [2.9, 10.36, 7.39], [3.24, 1.78, 9.31], [9.69, 0.79, 8.62], [2.24, 8.53, 9.23], [6.87, 4.97, 2.46], [4.37, 1.8, 2.63], [10.74, 5.59, 5.09], [10.61, 9.54, 4.73], [9.1, 7.06, 9.56], [4.77, 9.0, 8.41], [8.78, 0.21, 4.16], [5.09, 6.38, 8.27], [1.05, 7.53, 5.18], [5.85, 10.95, 3.91], [10.95, 3.24, 6.82], [6.9, 2.09, 4.38], [9.36, 2.71, 3.48], [0.09, 4.13, 2.21], [4.84, 4.41, 10.33], [1.95, 5.43, 4.72], [4.55, 8.89, 5.58], [5.09, 3.71, 7.47], [8.88, 9.1, 2.78], [10.26, 6.23, 7.34], [8.61, 6.58, 5.61], [0.94, 1.95, 8.9], [7.99, 9.16, 5.27], [3.58, 1.38, 0.45], [4.07, 5.33, 5.73], [0.52, 6.5, 9.55], [1.04, 8.67, 2.75], [10.15, 2.17, 10.89], [6.62, 8.0, 9.82], [6.3, 7.09, 4.82], [8.07, 2.45, 9.13], [3.98, 0.68, 5.46], [6.9, 8.04, 7.23]], "Si": [[7.98, 5.2, 1.34], [10.81, 1.28, 9.64], [4.91, 7.92, 4.44], [5.83, 7.79, 8.44], [2.63, 10.97, 5.91], [5.56, 10.09, 2.57], [8.35, 3.89, 9.74], [3.31, 9.63, 8.76], [10.96, 2.79, 3.04], [8.38, 9.85, 1.42], [7.51, 7.69, 5.77], [10.21, 6.06, 8.92], [1.71, 7.35, 10.22], [4.04, 3.77, 6.23], [8.0, 7.61, 10.56], [8.49, 1.74, 4.47], [10.49, 0.94, 0.81], [9.11, 9.77, 4.24], [0.93, 8.9, 4.36]], "Sr": [[6.92, 4.61, 4.78], [4.98, 6.28, 1.56], [6.0, 10.54, 6.6]]}}, "density": {"method": "The volume that VASP's r²SCAN+rVV10 gave after the learned potential's quench.", "known_error": "It was 4% from the measured density (root mean square) in 45 oxide glasses and dense films.", "g_per_cm3": 2.68}, "thermal_conductivity": {"method": "Calculated by the harmonic theory of Allen and Feldman, in r²SCAN+rVV10 without spin, by our plane-wave PAW DFT code. That relaxed the cell's atoms again at its volume, to 0.003 eV/Å, and found its force constants by perturbation theory, at 500 eV and Γ. They were interpolated to 4×4×4 wavevectors, with the long-ranged forces of the Born charges. A mode's diffusivity sums its couplings to the others by the heat flux, and we gave that sum's delta function a Gaussian's standard deviation of 1.5 meV, which is four spacings of the lower half of the modes. The modes have Bose–Einstein statistics, and the structure is frozen at every temperature. Anharmonicity, the long free paths of sound waves, any electrons' heat and a film's interfaces are left out.", "known_error": "It usually reads low, and it failed its check on films. For about 55 bulk oxide glasses at room temperature, it gave a median 0.8 of the measured value, and 0.65 to 1.1 for eight in ten. About a quarter of those were measured as diffusivities, which we multiplied by our own heat capacities. For 19 oxide and nitride films the median was 0.8 too, but that range was 0.5 to 1.6, and it predicted the changes between one laboratory's films no better than assuming none. In–Zn and In–Ga–Zn oxides read 0.45 to 0.75, and no oxide of Hf or Zr could be checked. Other temperatures are nearly unchecked, and the cold values can be much lower still, as Si₃N₄'s was at 100 K.", "at_300_k_w_per_m_k": 0.768, "along_x_y_and_z_at_300_k_w_per_m_k": [0.784, 0.763, 0.755], "by_temperature_w_per_m_k": {"100 K": 0.413, "150 K": 0.554, "200 K": 0.649, "250 K": 0.716, "300 K": 0.768, "400 K": 0.839, "500 K": 0.885, "600 K": 0.916}}, "dielectric_response": {"method": "Perturbation theory in r²SCAN+rVV10 by our DFT code, on a shifted 2×2×2 mesh, with the ions' part from the harmonic modes at Γ. One soft mode can dominate that part in a cell.", "known_error": "These weren't themselves checked against measurements. In 356 oxide cells both constants were a median 2% above those of a method in VASP, whose static constant erred by about 25% against measured oxides. That one was 1.6 to 1.8 times too high for five of nine films with much La or Zr, and only 0.4 to 0.6 of the four highest measured constants, those of Nb₂O₅, SrTa₂O₆, LaLuO₃ and a bismuth borate.", "electronic_dielectric_constant": 2.37, "static_dielectric_constant": 4.96, "mean_born_charges_e": {"B": 2.33, "Ge": 3.3, "O": -1.65, "Si": 3.27, "Sr": 2.41}}, "run_times": ["r²SCAN+rVV10 relaxation, perturbation theory with a field and Allen–Feldman sums in our DFT code (100 atoms): 412 s on 16 vCPUs (AMD EPYC)."]}